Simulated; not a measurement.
{"formula": "CsRbPb2As2", "space_group": "P3m1", "property": "spin–orbit splittings at the band edges", "method": {"name": "r²SCAN with spin–orbit coupling", "program": "dft", "known_error": "In our tests on 11 semiconductors with no atom heavier than tellurium, r²SCAN's split-off energies were typically 5% under the measured ones (in Carrier and Wei, arXiv:cond-mat/0403409), while its gaps are usually too narrow, and its spin splittings have had only one test against measurement (Sakano et al., arXiv:1205.3005)."}, "notes": ["The bands, and so the gap, were made self-consistent with spin–orbit coupling, with no atom moved.", "Coordinates of k are in the reciprocal axes of the conventional cell.", "The remaining notes are on the crystal's structure and ground state.", "The ground state's two gaps alone don't show whether spin–orbit coupling has inverted the bands.", "Without spin–orbit coupling, the gap in r²SCAN+rVV10 of a compound of Pb, Bi or Po can be far wider than the real one, as it is in PbTe and Bi₂Te₃.", "With spin–orbit coupling a gap in r²SCAN+rVV10 is usually too narrow, unless the bands are inverted, so it needn't be nearer the real one than the gap without."], "caution": "Some of these results are doubtful; see the notes after them.", "structure": {"cell": {"a": 4.326, "c": 13.276}, "sites": [["Cs", "1a", 0, 0, 0], ["Rb", "1b", "1/3", "2/3", 0.5009], ["Pb", "1c", "2/3", "1/3", 0.2314], ["Pb", "1c", "2/3", "1/3", 0.7169], ["As", "1a", 0, 0, 0.3319], ["As", "1b", "1/3", "2/3", 0.8171]], "relaxed_in": "r²SCAN+rVV10", "starting_structure": "a calculated one from the Open Quantum Materials Database"}, "values": {"r²SCAN_gap_without_the_coupling_eV": 0.61, "r²SCAN_gap_with_the_coupling_eV": 0.38, "valence_top_at": "near k = (0.04, 0.04, 0)", "conduction_bottom_at": "near k = (0.04, 0, 0)", "valence_spin_splitting_meV": 140, "conduction_spin_splitting_meV": 300, "conduction_spin_splitting_coefficient_α_eV_Å": 2.3}, "ground_state": {"method": "r²SCAN+rVV10", "program": "dft", "energy_above_hull_meV_per_atom": 10, "magnetic_order": "none"}, "notes_on_the_results": {"notes": ["In so narrow a gap the coupling may have inverted the bands, which this calculation doesn't check.", "Without the coupling, neither edge is a threefold level that lies clear of the other bands, so no split-off energy is given.", "Spins at the valence edge: the band's two branches lie 138 meV apart. The edge lies 0.121 Å⁻¹ from Γ, where time reversal makes them meet, and 358 meV higher than the band there. That is more than the splitting, so the edge has been moved by something else, and no linear coefficient describes it. Close to Γ the band's branches part by 2αk, with α of 0.48 eV Å across [0 0 1] and next to nothing along it, which doesn't count as the edge's.", "Spins at the conduction edge: the band's two branches lie 305 meV apart. The edge lies 0.070 Å⁻¹ from Γ, where time reversal makes them meet, and 98 meV lower than the band there. Near Γ they part by 2αk, with a linear coefficient α of 2.28 eV Å across [0 0 1] and next to nothing along it. The spins circle round the point at right angles to k, in Rashba's pattern. Their component along any one axis makes up at most 50% of their squared length, with each direction of k weighted by its splitting squared. Rashba's pattern makes up 100% of the spins' squared length, with the same weights."]}, "run_times": {"this_property": ["r²SCAN single point, 2 runs (6 atoms): 5 s (54 k-points) and 9 s (225 k-points) on 4 vCPUs (AMD EPYC).", "r²SCAN single point with band energies, 5 runs (6 atoms, 144 k-points): from 7 s (bands at 15 k-points) to 19 s (bands at 80 k-points) on 4 vCPUs, summing to 61 s.", "r²SCAN+SOC single point with band energies (6 atoms, 98 k-points, with a search for the band edges over many further k-points): 10 s on 16 vCPUs (AMD EPYC).", "Together these used 7.7 vCPU-minutes."]}}